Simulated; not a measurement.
{"formula": "Zr6Fe7Al16", "space_group": "Fm-3m", "property": "relaxed structure and formation energy", "method": {"name": "r²SCAN", "program": "dft", "known_error": "On magnetic metals in our tests, it missed measured formation enthalpies by 0.08 eV per atom and volumes by 2% on average. Its competing phases and elements may have used any of our builds. Put on one zero, their energies agreed within 0.13 meV per atom in nine of ten, but about one magnetic run in fifty ended in another state."}, "notes": ["A learned potential took the relaxation's first steps, and DFT finished it. No distortion of lower symmetry was looked for, except any that an order of spins or orbitals brings, so the crystal may be unstable against one.", "The hull is built from a list of measured and predicted phases of these elements, in the same method. Most of those were relaxed by a learned potential and then loosely by DFT, which in a few left the potential's cell as it was.", "In our tests the cohesive energies of 22 transition metals missed by 0.4 eV per atom on average, and a compound carries its elements' errors in proportion.", "The states at the Fermi level are averaged over about 0.1 eV.", "A label such as Fe1 counts that element's sites, in the structure's order.", "The formation energy is relative to ω-Zr (lower in r²SCAN than its usual form), ferromagnetic bcc Fe and fcc Al.", "Our list of phases has no other structure of this formula, so none was compared.", "r²SCAN puts the magnetic metals Cr, Fe and Co too low in energy beside many of their compounds, so one that has been made can seem unstable, most of all where that element is among its competing phases. In our tests, the formation energies of CoSb, Co₂P, Zr₂Co, HfCo₂, FeGe, FeSi and Cr₃Si lay about 0.1 to 0.2 eV per atom above measured ones, but those of Pt's alloys with Cr or Fe (CrPt₃, FePt, FePt₃ and Fe₃Pt) lay about as far below.", "r²SCAN can give a metal moments that are too large, or that the real one lacks, and can choose the wrong order."], "caution": "Some of these results are doubtful; see the notes after them.", "values": {"formation_energy_eV_per_atom": -0.425, "energy_above_hull_meV_per_atom": 46, "cohesive_energy_eV_per_atom": 4.71, "band_gap_eV": 0.0, "states_at_fermi_level_per_eV_per_atom": 0.48, "unenhanced_sommerfeld_coefficient_mJ_per_K2_per_mol_of_atoms": 1.12, "density_g_per_cm3": 5.07, "volume_Å3_per_atom": 15.47, "magnetic_order": "ferrimagnetic", "kind_of_order_is_decided_in_this_method": false, "net_moment_μB_per_formula_unit": 3.19, "dimensions_of_bonding": 3, "is_polar": false, "nearest_neighbours_Å": {"Fe–Al": 2.48, "Zr–Al": 2.87}, "neighbours": {"Zr": "8 Al (4 at 2.87 and 4 at 2.99 Å), 4 Fe at 3.09 Å and 4 Zr at 3.47 Å", "Fe1": "8 Al at 2.49 Å [cube]", "Fe2": "8 Al (4 at 2.48 and 4 at 2.68 Å) and 4 Zr at 3.09 Å [icosahedron]", "Al1": "4 Fe (1 at 2.49 and 3 at 2.68 Å), 6 Al (3 at 2.75 and 3 at 2.88 Å) and 3 Zr at 2.99 Å", "Al2": "3 Fe at 2.48 Å, 6 Al (3 at 2.75 and 3 at 2.93 Å) and 3 Zr at 2.87 Å [icosahedron]"}, "lowest_mixture_of_other_formulas": [{"formula": "ZrAl2", "space_group": "P6_3/mmc", "share_of_atoms": 0.534, "formation_energy_eV_per_atom": -0.607, "structure_is_from": "the Materials Project"}, {"formula": "ZrFe6Al6", "space_group": "Immm", "share_of_atoms": 0.374, "formation_energy_eV_per_atom": -0.347, "structure_is_from": "the Materials Project"}, {"formula": "Fe3Al", "space_group": "R-3m", "share_of_atoms": 0.092, "formation_energy_eV_per_atom": -0.188, "structure_is_from": "our own calculations"}], "energy_above_that_mixture_meV_per_atom": 46}, "structure": {"cell": {"a": 12.153}, "sites": [["Zr", "24e", 0.2982, 0, 0], ["Fe", "4a", 0, 0, 0], ["Fe", "24d", 0, 0.25, 0.25], ["Al", "32f", 0.1184, 0.1184, 0.1184], ["Al", "32f", 0.3354, 0.3354, 0.3354]], "relaxed_in": "r²SCAN", "before_relaxation": {"source": "a guess, made by putting other elements into a known structure and scaling its cell", "space_group": "Fm-3m", "cell": {"a": 12.042}, "sites": [["Zr", "24e", 0.2922, 0, 0], ["Fe", "4a", 0, 0, 0], ["Fe", "24d", 0, 0.25, 0.25], ["Al", "32f", 0.1198, 0.1198, 0.1198], ["Al", "32f", 0.342, 0.342, 0.342]]}}, "notes_on_the_results": {"notes": ["The magnetic order is undecided, since the lowest states are too close to rank with confidence.", "A non-collinear magnetic order, of which none was calculated, is likely to be lower.", "In its magnetic order, a distortion strains the crystal by up to 0.5% and shifts atoms by up to 0.03 Å, which is averaged out in the structure that is given."]}, "run_times": {"relaxation_and_ground_state": ["The learned potential PET-OMat, first guess at the structure, which DFT may not use (29 atoms): 9 s on 4 vCPUs (AMD EPYC).", "r²SCAN single point, 2 runs (29 atoms): 26 s (5×5×5 k-mesh, light settings) and 32 s (3×3×3 k-mesh, spin-polarised) on 4 vCPUs (Intel Xeon).", "r²SCAN single point, 23 runs (spin-polarised): from 6 s (29 atoms, 5×5×5 k-mesh, light settings) to 3.2 min (58 atoms, 108 k-points) on 16 vCPUs, summing to 10 min.", "r²SCAN relaxation, 3 runs (spin-polarised): from 15 s (29 atoms, 5×5×5 k-mesh, 6 steps) to 82 s (58 atoms, 75 k-points, 5 steps) on 16 vCPUs (AMD EPYC), summing to 2.0 min.", "r²SCAN single point with band energies (29 atoms, 6×6×6 k-mesh, bands at 59 k-points, spin-polarised): 35 s on 16 vCPUs (AMD EPYC).", "Together these used 3.6 vCPU-hours."]}}